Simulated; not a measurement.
{"formula": "La12ZrIn3", "space_group": "P4/mmm", "property": "plasma frequency and Fermi velocity", "method": {"name": "r²SCAN", "program": "The DFT code and BoltzTraP2 26.3.1", "known_error": "In our tests on 28 metals, its plasma frequencies missed the measured ones by 13% in the median and were mostly too high, most of all in the magnets Fe and FeSn, at 1.7 and 2.6 times the measured."}, "notes": ["BoltzTraP2 interpolated the bands from 1890 irreducible k-points. The sums over the Fermi surface are at 300 K, without spin–orbit coupling. The plasma frequency is Drude's, unscreened. All electrons are taken to have one mean free path λ, which isn't calculated. Correlations that make electrons heavier are left out.", "These are the figures of the magnetic order that is given, and can change much with that order."], "caution": "The crystal's structure or ground state is in some doubt; see the notes after the results.", "structure": {"cell": {"a": 5.066, "c": 20.438}, "sites": [["La", "1a", 0, 0, 0], ["La", "1b", 0, 0, 0.5], ["La", "2g", 0, 0, 0.2511], ["La", "4i", 0, 0.5, 0.1229], ["La", "4i", 0, 0.5, 0.375], ["Zr", "1c", 0.5, 0.5, 0], ["In", "1d", 0.5, 0.5, 0.5], ["In", "2h", 0.5, 0.5, 0.2519]], "relaxed_in": "r²SCAN", "starting_structure": "a calculated one from the Alexandria database"}, "values": {"plasma_frequency_eV": 2.37, "rms_fermi_velocity_1e5_m_per_s": 2.39, "resistivity_times_mean_free_path_1e-16_ohm_m2": 23.0, "lowest_plasma_frequency_eV": 1.91, "highest_plasma_frequency_eV": 2.57, "resistivity_times_mean_free_path_along_best_axis_1e-16_ohm_m2": 20.2, "resistivity_times_mean_free_path_along_worst_axis_1e-16_ohm_m2": 32.3, "spin_polarisation_of_current_percent": 3}, "ground_state": {"method": "r²SCAN", "program": "dft", "energy_above_hull_meV_per_atom": 52, "magnetic_order": "ferrimagnetic", "kind_of_order_is_decided_in_this_method": false}, "notes_on_the_results": {"notes": ["The plasma frequency is 2.57 eV in the ab plane and 1.91 along c, with a root mean square of 2.37.", "The resistivity times λ is 20.2 × 10⁻¹⁶ Ω m² in the ab plane and 32.3 along c, with a harmonic mean of 23.0.", "The mean plasma frequency is 1.70 eV for the majority spin and 1.65 eV for the minority spin, which add in squares. In these sums the two spins have 0.66 and 0.58 states per eV and atom, with root-mean-square velocities of 2.35 and 2.44 × 10⁵ m/s. With one relaxation time, the current's spin polarisation is 3%, in favour of the majority spin.", "The remaining notes are on the crystal's structure and ground state.", "The magnetic order is undecided, since the lowest states are too close to rank with confidence. DFT often gives a metal weak moments that the real one lacks, so this one's may not be real."]}, "run_times": {"this_property": ["r²SCAN single point with band energies, 14 runs (16 atoms, 400 k-points, spin-polarised): from 2.1 min (bands at 56 k-points) to 8.6 min (bands at 320 k-points) on 16 vCPUs, summing to 70 min.", "BoltzTraP2, band interpolation and Boltzmann transport, 6 runs (16 atoms): from 5 s (30 bands, 30 irreducible k-points) to 46 s (32 bands, 1,890 irreducible k-points) on 4 vCPUs (AMD EPYC), summing to 83 s.", "Together these used 19 vCPU-hours."]}}